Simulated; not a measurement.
{"formula": "CoFe(PO4)F", "space_group": "Cc", "property": "band gap", "method": {"name": "HSE06, without phonons or spin–orbit coupling", "program": "dft", "known_error": "In our tests on 44 magnetic insulators of 3d metals, HSE06 missed the measured gap, mostly an edge of absorption, by 0.7 eV on average, and was usually too wide."}, "notes": ["Excitations within a partly filled d shell can absorb light far below this gap.", "Coordinates of k are in the reciprocal axes of the conventional cell.", "The remaining notes are on the crystal's structure and ground state.", "r²SCAN+U can choose the wrong magnetic order, or give one to a crystal that really has none."], "values": {"band_gap_eV": 3.57, "gap_type": "direct", "valence_top_at": "zone-boundary point k = (0.5, 0.5, −0.5)", "conduction_bottom_at": "zone-boundary point k = (0.5, 0.5, −0.5)", "least_direct_gap_eV": 3.57, "sizes_of_the_largest_moments_within_atomic_spheres_μB": {"Fe": 3.44, "Co": 2.65}}, "structure": {"cell": {"a": 13.023, "b": 6.443, "c": 9.833, "beta": 118.68}, "sites": [["Co", "4a", 0, 0.0957, 0], ["Co", "4a", 0.0961, 0.2654, 0.3512], ["Fe", "4a", 0.2131, 0.2796, 0.8613], ["Fe", "4a", 0.3157, 0.1071, 0.2171], ["P", "4a", 0.3281, 0.3999, 0.6644], ["P", "4a", 0.4805, 0.087, 0.0517], ["O", "4a", 0.0202, 0.2222, 0.494], ["O", "4a", 0.0734, 0.4676, 0.7174], ["O", "4a", 0.2319, 0.4563, 0.4997], ["O", "4a", 0.2841, 0.2135, 0.721], ["O", "4a", 0.3497, 0.4215, 0.2792], ["O", "4a", 0.364, 0.1357, 0.0508], ["O", "4a", 0.4414, 0.3451, 0.6609], ["O", "4a", 0.464, 0.0937, 0.4407], ["F", "4a", 0.1291, 0.0799, 0.933], ["F", "4a", 0.1618, 0.1259, 0.2208]], "relaxed_in": "r²SCAN+U (U = 2.3 eV on Co and 2.5 eV on Fe)", "starting_structure": "a calculated one from the Materials Project"}, "ground_state": {"method": "r²SCAN+U", "program": "dft", "energy_above_hull_meV_per_atom": 2, "band_gap_eV": 2.68, "magnetic_order": "antiferromagnetic"}, "notes_on_the_results": {"notes": ["The valence bands are as high at the zone-boundary point k = (1, 0, −0.5), to within 0.01 eV."]}, "run_times": {"this_property": ["HSE06 single point with band energies (32 atoms, 30 k-points, bands at 6 k-points, spin-polarised): 4.2 min on 16 vCPUs (AMD EPYC)."]}}